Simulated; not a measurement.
{"fragment": "CH3C(C)NCCH", "formula": "C5H4N", "face": "CoSi(100)", "about": "Part of a network of reactions for the thermal atomic layer deposition of CoSi on itself. The slab was cut from the crystal at rev-vdW-DF2's lattice (a = 4.419 Å), and is 7.5 Å thick, with its lowest 50% of atoms held and Co and Si outermost. In rev-vdW-DF2 it had the lowest surface energy, by only 1 to 3%, of 29 endings of 6 low-index faces that aren't polar, each in its smallest cell, at chemical potentials midway between those of the film's equilibria with its two neighbouring solids. In rev-vdW-DF2's tests of this slab with Cl, CO and an adatom, a finer k-mesh than the energies' moved an energy of adsorption by up to 0.008 eV (0.5%), a wider cell (where the site was the same) by 0.005 eV (0.3%), and more held layers by 0.01 eV (0.7%), where the percentages are of those energies' mean size. The clean slab has no moment in rev-vdW-DF2, but r²SCAN+rVV10 has a magnetic state that is 20 meV an atom lower, which isn't used.", "method": "Plane-wave PAW DFT. rev-vdW-DF2 made the structures and vibrations, from starts that learned potentials proposed, and r²SCAN+rVV10, optB88-vdW and RPBE are single points on those structures. optB88-vdW is close kin to rev-vdW-DF2, so their agreement shows little, and RPBE has no dispersion, so it binds large fragments too weakly. A star marks what is adsorbed. Each fragment is alone in its cell on a clean face, where a film that grows is crowded and rough. Energies are electronic, with no zero-point energy unless they say so. The slab is Co48Si48, with its lowest 48 atoms held, in a cell of 1.17 nm² by 25 Å, with a dipole correction. Its k-mesh is 2×2 shifted for structures and 3×3 for energies, which are extrapolated from a Gaussian smearing of 0.2 eV. Each energy had a search for lower electronic states. rev-vdW-DF2's also tested for a magnet, and the other methods have spin only where it found one. Free molecules and solids were relaxed in rev-vdW-DF2 too, in cells and meshes of their own, and each method has one cutoff for them and the slab. Atoms count as bonded within 1.22 times the sum of their covalent radii plus 0.1 Å, and hollows of different stacking aren't told apart. Wavenumbers are with the slab held still, so by the reduced mass the stretch of a bond to one of its atoms is too low, by up to about half where that atom is much the lighter.", "search": "The learned potential PET-MAD relaxed 112 starts, which were made by docking it at random sites. It then tried 96 changes to the lowest. Another learned potential relaxed 144 more starts. DFT relaxed 2 of the proposed structures.", "known_errors": ["Against 9 binding energies of H, O and small molecules on Ru, Rh and Ir, derived from measurements, the mean absolute error was 0.33 eV (29% of the mean size) in rev-vdW-DF2, 0.49 (43%) in r²SCAN+rVV10, 0.33 (29%) in optB88-vdW and 0.29 (25%) in RPBE. In rev-vdW-DF2, all of them were too strong. RPBE's error is mostly that of NH₃ and two alkanes, which it binds too weakly or not at all. In rev-vdW-DF2, 7 differences between them of over 0.2 eV (0.61 on average) were 25% off, and 100% had the right sign. So rev-vdW-DF2 missed our pass mark (0.2 eV and 25%, with differences under 50% off and 85% right in sign). Trends between faces are barely tested. No measured case had a halogen, a precursor or a large ligand, or was on Mo or a compound.", "A random 75 early fragments were searched again, about three times as hard and from another seed. In rev-vdW-DF2 that found a state over 0.1 eV lower (3% of a mean formation energy) in 6 of them, by at most 0.8 eV. The larger ones among them had had about 50 to 65 starts on PET-MAD, where later ones have 112."], "first_starts_that_became_something_else_on_PET-MAD": {"cyclo[C(CH3)CCHCN]*": 3, "cyclo[C(CH)CC(CH3)N]*": 2}, "formation_energy_eV": {"reaction": "5 CH4(g) + NH3(g) → CH3C(C)NCCH* + 9.5 H2(g)", "rev-vdW-DF2": 6.65, "r²SCAN+rVV10": 7.32, "optB88-vdW": 6.63, "RPBE": 8.58, "range": "1.95 eV, 27% of their mean size (0.69 eV without RPBE)", "signs": "agree"}, "in_rev-vdW-DF2": {"bonded": "C to 2 Co and 2 Si; C to 1 Co; C to 1 Co and 1 Si", "bonds_to_the_slab_Å": {"C1–Si(s)": [1.81, 1.94], "C1–Co(s)": [2.11, 2.34], "C8–Co(s)": [1.83], "C9–Si(s)": [1.9], "C9–Co(s)": [2.04]}, "own_bonds_Å": {"C1–C2": 1.45, "C2–C3": 1.5, "C2–N7": 1.31, "N7–C8": 1.29, "C8–C9": 1.39}, "bader_charge_e": -2.25, "bader_charges_e": {"C1": -1.53, "C2": 0.61, "C3": 0.02, "N7": -1.23, "C8": 0.43, "C9": -0.72}, "work_function_eV": {"clean": 4.79, "with_it": 4.46}, "d_band_centre_of_the_bonded_atoms_when_clean_eV": -1.15, "largest_move_of_a_slab_atom_Å": 0.34, "wavenumbers_cm-1": "77 94 155 181 197 341 345 387 445 505 516 555 629 707 737 888 984 992 1000 1053 1250 1346 1391 1412 1463 1586 2923 2971 3015 3045", "poses_and_their_eV_above_it_on_the_structures_mesh": [["C to 2 Co and 2 Si; C to 1 Co; C to 1 Co and 1 Si", 0.0], ["C to 2 Co and 2 Si; C to 1 Co; C to 1 Co and 1 Si", 0.06]], "structure_Å": "C1 0.00 0.00 0.69; C2 0.03 -0.40 2.08; C3 0.83 0.39 3.08; H4 0.80 -0.09 4.06; H5 1.88 0.50 2.76; H6 0.41 1.41 3.16; N7 -0.66 -1.43 2.51; C8 -1.33 -2.22 1.73; C9 -2.60 -2.71 1.49; H10 -3.09 -3.52 2.05; Co(s) -1.78 -0.33 -0.80; Si(s) 0.32 -1.31 -0.71; Si(s) -0.19 1.68 0.05; Co(s) 1.95 0.33 -0.05; Co(s) -1.17 -2.95 0.06; Si(s) -3.47 -1.73 0.12"}, "run_times": ["a search for a fragment's poses with the learned potential PET-MAD (106 atoms): 1,301 s on 16 vCPUs (Intel Xeon).", "relaxations with a learned potential, and not DFT (106 atoms): 24 s on one shared H100.", "rev-vdW-DF2 relaxation of a slab, 3 runs (96 to 106 atoms): 26 to 720 s each on 16 vCPUs (AMD EPYC, Intel Xeon).", "rev-vdW-DF2 single point on a slab, with a search for lower electronic states, 3 runs (96 to 106 atoms): 18 to 663 s each on 16 vCPUs (AMD EPYC, Intel Xeon).", "r²SCAN+rVV10 single point on a slab, with a search for lower electronic states, 2 runs (96 to 106 atoms): 173 to 342 s each on 16 vCPUs (AMD EPYC, Intel Xeon).", "optB88-vdW single point on a slab, with a search for lower electronic states, 2 runs (96 to 106 atoms): 42 to 121 s each on 16 vCPUs (AMD EPYC, Intel Xeon).", "RPBE single point on a slab, with a search for lower electronic states, 2 runs (96 to 106 atoms): 36 to 55 s each on 16 vCPUs (AMD EPYC).", "rev-vdW-DF2 force constants of an adsorbate by finite differences in the DFT code, 2 runs (106 atoms): 428 to 551 s each on 16 vCPUs (AMD EPYC)."]}